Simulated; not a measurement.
{"formula": "C14H12ClN5", "space_group": "P-1", "property": "electric field gradients and quadrupole couplings", "method": {"name": "r²SCAN+rVV10", "program": "dft", "known_error": "In our tests on 74 crystals, 83 quadrupole couplings of various elements lay typically 10% from the measured ones, and within 25% four times in five, though small ones can be far off."}, "notes": ["The gradients are for atoms at rest. Vzz is the tensor's principal value of largest size. A coupling is the size of eQVzz/h, for the isotope's tabulated quadrupole moment Q (Stone, IAEA, INDC(NDS)-0833, 2021). A site's number counts its element's sites in the structure's order.", "Our tests had no ²H, and no ¹⁴N in a molecule. Where water or a CH₃, NH₃ or NH₄ group turns, a measured coupling is an average, and can be far smaller.", "The remaining notes are on the crystal's structure and ground state.", "In a crystal of molecules, the gap in r²SCAN+rVV10 was typically 35 to 45% narrower than by G₀W₀ in our tests."], "values": {"sites": {"C1": {"Vzz_1e21_V_per_m2": 2.49, "asymmetry": 0.23}, "C2": {"Vzz_1e21_V_per_m2": -3.51, "asymmetry": 0.74}, "C3": {"Vzz_1e21_V_per_m2": 2.76, "asymmetry": 0.07}, "C4": {"Vzz_1e21_V_per_m2": 2.48, "asymmetry": 0.22}, "C5": {"Vzz_1e21_V_per_m2": -3.83, "asymmetry": 0.12}, "C6": {"Vzz_1e21_V_per_m2": 3.85, "asymmetry": 0.02}, "C7": {"Vzz_1e21_V_per_m2": 2.75, "asymmetry": 0.35}, "C8": {"Vzz_1e21_V_per_m2": -2.53, "asymmetry": 0.58}, "C9": {"Vzz_1e21_V_per_m2": 2.73, "asymmetry": 0.07}, "C10": {"Vzz_1e21_V_per_m2": -3.94, "asymmetry": 0.14}, "C11": {"Vzz_1e21_V_per_m2": -2.29, "asymmetry": 0.59}, "C12": {"Vzz_1e21_V_per_m2": -1.32, "asymmetry": 0.19}, "C13": {"Vzz_1e21_V_per_m2": -2.38, "asymmetry": 0.56}, "C14": {"Vzz_1e21_V_per_m2": -2.5, "asymmetry": 0.49}, "H1": {"Vzz_1e21_V_per_m2": 3.2, "asymmetry": 0.19, "isotope": "2H", "quadrupole_coupling_size_MHz": 0.221, "highest_NQR_line_MHz": 0.177}, "H2": {"Vzz_1e21_V_per_m2": 2.87, "asymmetry": 0.07, "isotope": "2H", "quadrupole_coupling_size_MHz": 0.199, "highest_NQR_line_MHz": 0.152}, "H3": {"Vzz_1e21_V_per_m2": 3.62, "asymmetry": 0.16, "isotope": "2H", "quadrupole_coupling_size_MHz": 0.25, "highest_NQR_line_MHz": 0.198}, "H4": {"Vzz_1e21_V_per_m2": 2.89, "asymmetry": 0.08, "isotope": "2H", "quadrupole_coupling_size_MHz": 0.2, "highest_NQR_line_MHz": 0.154}, "H5": {"Vzz_1e21_V_per_m2": 2.64, "asymmetry": 0.07, "isotope": "2H", "quadrupole_coupling_size_MHz": 0.182, "highest_NQR_line_MHz": 0.14}, "H6": {"Vzz_1e21_V_per_m2": 2.79, "asymmetry": 0.07, "isotope": "2H", "quadrupole_coupling_size_MHz": 0.193, "highest_NQR_line_MHz": 0.148}, "H7": {"Vzz_1e21_V_per_m2": 2.88, "asymmetry": 0.07, "isotope": "2H", "quadrupole_coupling_size_MHz": 0.199, "highest_NQR_line_MHz": 0.153}, "H8": {"Vzz_1e21_V_per_m2": 2.77, "asymmetry": 0.07, "isotope": "2H", "quadrupole_coupling_size_MHz": 0.192, "highest_NQR_line_MHz": 0.147}, "H9": {"Vzz_1e21_V_per_m2": 2.55, "asymmetry": 0.02, "isotope": "2H", "quadrupole_coupling_size_MHz": 0.176, "highest_NQR_line_MHz": 0.133}, "H10": {"Vzz_1e21_V_per_m2": 3.58, "asymmetry": 0.17, "isotope": "2H", "quadrupole_coupling_size_MHz": 0.247, "highest_NQR_line_MHz": 0.196}, "H11": {"Vzz_1e21_V_per_m2": 2.87, "asymmetry": 0.07, "isotope": "2H", "quadrupole_coupling_size_MHz": 0.199, "highest_NQR_line_MHz": 0.152}, "H12": {"Vzz_1e21_V_per_m2": 3.19, "asymmetry": 0.19, "isotope": "2H", "quadrupole_coupling_size_MHz": 0.22, "highest_NQR_line_MHz": 0.176}, "N1": {"Vzz_1e21_V_per_m2": -7.86, "asymmetry": 0.37, "isotope": "14N", "quadrupole_coupling_size_MHz": 3.88, "highest_NQR_line_MHz": 3.27}, "N2": {"Vzz_1e21_V_per_m2": -6.7, "asymmetry": 0.72, "isotope": "14N", "quadrupole_coupling_size_MHz": 3.31, "highest_NQR_line_MHz": 3.08}, "N3": {"Vzz_1e21_V_per_m2": -6.46, "asymmetry": 0.8, "isotope": "14N", "quadrupole_coupling_size_MHz": 3.19, "highest_NQR_line_MHz": 3.03}, "N4": {"Vzz_1e21_V_per_m2": -9.13, "asymmetry": 0.03, "isotope": "14N", "quadrupole_coupling_size_MHz": 4.51, "highest_NQR_line_MHz": 3.42}, "N5": {"Vzz_1e21_V_per_m2": -8.03, "asymmetry": 0.35, "isotope": "14N", "quadrupole_coupling_size_MHz": 3.97, "highest_NQR_line_MHz": 3.32}, "Cl": {"Vzz_1e21_V_per_m2": 34.4, "asymmetry": 0.05, "Vzz_axis": "towards a neighbouring C", "isotope": "35Cl", "quadrupole_coupling_size_MHz": 67.9, "highest_NQR_line_MHz": 34.0}}}, "structure": {"cell": {"a": 8.3, "b": 8.387, "c": 10.065, "alpha": 93.96, "beta": 112.34, "gamma": 94.07}, "sites": [["C", "2i", 0.0037, 0.248, 0.441], ["C", "2i", 0.0549, 0.3709, 0.3753], ["C", "2i", 0.1202, 0.2108, 0.5734], ["C", "2i", 0.2186, 0.4578, 0.4407], ["C", "2i", 0.2592, 0.0376, 0.8742], ["C", "2i", 0.2714, 0.0837, 0.2796], ["C", "2i", 0.2867, 0.2944, 0.641], ["C", "2i", 0.2964, 0.8093, 0.1902], ["C", "2i", 0.3335, 0.4186, 0.5732], ["C", "2i", 0.3265, 0.5391, 0.1151], ["C", "2i", 0.385, 0.0874, 0.8217], ["C", "2i", 0.4067, 0.2603, 0.7923], ["C", "2i", 0.3999, 0.6953, 0.1701], ["C", "2i", 0.4903, 0.9787, 0.7973], ["H", "2i", 0.0453, 0.8635, 0.1358], ["H", "2i", 0.079, 0.1156, 0.6247], ["H", "2i", 0.071, 0.6645, 0.1339], ["H", "2i", 0.1256, 0.8172, 0.6097], ["H", "2i", 0.177, 0.1333, 0.1876], ["H", "2i", 0.2023, 0.0238, 0.3379], ["H", "2i", 0.2552, 0.5555, 0.3892], ["H", "2i", 0.3645, 0.1798, 0.3523], ["H", "2i", 0.3682, 0.3342, 0.8674], ["H", "2i", 0.3651, 0.78, 0.8295], ["H", "2i", 0.4608, 0.4877, 0.6241], ["H", "2i", 0.4294, 0.244, 0.1616], ["N", "2i", 0.1278, 0.7776, 0.1728], ["N", "2i", 0.1521, -0.0006, 0.9177], ["N", "2i", 0.2695, 0.4059, 0.0705], ["N", "2i", 0.3684, 0.9673, 0.2343], ["N", "2i", 0.4638, 0.8181, 0.7999], ["Cl", "2i", 0.0879, 0.5819, 0.7912]], "relaxed_in": "r²SCAN+rVV10", "starting_structure": "a measured one from the Crystallography Open Database"}, "ground_state": {"method": "r²SCAN+rVV10", "program": "dft", "energy_above_hull_meV_per_atom": 264, "magnetic_order": "none"}, "notes_on_the_results": {"notes": ["By Löwdin's projections, Cl's p orbital along the axis of Vzz holds 1.27 electrons, and the two across it 1.93 each on average. These counts move charge from anions to cations, so they compare only between sites with like neighbours, and to about 0.03 electron. In our tests such counts followed large changes of a gradient, but not always those of about 10%."]}, "run_times": {"this_property": ["r²SCAN+rVV10 single point with electric field gradients (64 atoms, 75 k-points): 55 s on 16 vCPUs (Intel Xeon).", "r²SCAN+rVV10 single point (64 atoms, 75 k-points): 80 s on 16 vCPUs (Intel Xeon).", "Together these used 36 vCPU-minutes."]}}